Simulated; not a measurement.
{"formula": "Na2UO2(C8O8N2)·4H2O", "space_group": "P-1", "property": "a calculation that gave no result", "of": {"calculation": "Bader's analysis"}, "method": {"name": "Bader's analysis, for the crystal as relaxed in r²SCAN+U (U = 1 eV on uranium)", "program": "dft"}, "notes": ["The remaining notes are on the crystal's structure and ground state.", "In our tests on UO₂, CeO₂ and CeF₃, the gap in r²SCAN+U was about 1 to 3 eV too narrow (against the measured gaps in Chen and Kaltsoyannis, J. Phys. Chem. C 126, 11426, 2022; Lukens et al., Chemical Science, 2023; and Itoh et al., Journal of Luminescence, 2009).", "With spin–orbit coupling a gap in r²SCAN+U is usually too narrow, so it needn't be nearer the real one than the gap without."], "structure": {"cell": {"a": 5.741, "b": 6.543, "c": 10.193, "alpha": 75.93, "beta": 84.11, "gamma": 80.78}, "sites": [["Na", "2i", 0.2155, 0.1518, 0.5052], ["U", "1a", 0, 0, 0], ["C", "2i", 0.1119, 0.503, 0.1999], ["C", "2i", 0.3311, 0.4986, 0.1034], ["C", "2i", 0.3818, 0.8206, 0.7608], ["C", "2i", 0.4624, 0.6494, 0.883], ["O", "2i", 0.0404, 0.3316, 0.8377], ["O", "2i", 0.0832, 0.3545, 0.2967], ["O", "2i", 0.1673, 0.8769, 0.3922], ["O", "2i", 0.2373, 0.972, 0.7927], ["O", "2i", 0.2341, 0.0485, 0.0852], ["O", "2i", 0.3922, 0.3687, 0.6237], ["O", "2i", 0.4435, 0.8052, 0.6435], ["N", "2i", 0.3031, 0.645, 0.9878], ["H", "2i", 0.1483, 0.9622, 0.3013], ["H", "2i", 0.2833, 0.3369, 0.704], ["H", "2i", 0.3178, 0.7844, 0.3857], ["H", "2i", 0.3985, 0.5199, 0.6096]], "relaxed_in": "r²SCAN+U (U = 1 eV on uranium)", "starting_structure": "a measured one from the Crystallography Open Database"}, "ground_state": {"method": "r²SCAN+U", "program": "dft", "energy_above_hull_meV_per_atom": 121, "magnetic_order": "none"}, "notes_on_the_results": {"notes": ["The DFT code has no result, since this run didn't finish."]}, "run_times": {"this_calculation": ["r²SCAN+U single point with Bader charges, stopped by an error, 3 runs (35 atoms, 108 k-points): 2.8 to 4.4 min each on 16 vCPUs (AMD EPYC), summing to 10 min."]}}